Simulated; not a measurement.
{"formula": "K3LaU2S6", "space_group": "C2/m", "property": "relaxed structure and formation energy", "method": {"name": "r²SCAN+rVV10", "program": "dft", "known_error": "On compounds of Pa to Cm in our tests, with or without rVV10, it missed over 50 measured formation enthalpies by 0.07 to 0.08 eV per atom and 147 volumes by 2.2% on average. Its competing phases and elements may have used any of our builds. Put on one zero, their energies agreed within 0.13 meV per atom in nine of ten, but about one magnetic run in fifty ended in another state."}, "notes": ["A learned potential took the relaxation's first steps, and DFT finished it. No distortion of lower symmetry was looked for, except any that an order of spins or orbitals brings, so the crystal may be unstable against one.", "The values with spin–orbit coupling rest on a further run, with no atom moved and the spins started along c. All the others leave it out. With Pa to Cm we haven't tested the coupling's effect on the formation energy against measurement, and it can differ much between functionals and between programs.", "The hull is built from a list of measured and predicted phases of these elements, in the same method. Most of those were relaxed by a learned potential and then loosely by DFT, which in a few left the potential's cell as it was.", "In our tests the cohesive energies of Th to Cm missed by up to 1 eV per atom.", "A label such as K1 counts that element's sites, in the structure's order.", "The formation energy is relative to bcc K, double hcp La, α-U and orthorhombic S₈.", "Our list of phases has no other structure of this formula, so none was compared.", "A partly filled 5f shell has several states in r²SCAN, and a calculation can end in one that is up to 0.1 eV per atom above the lowest, with another gap and another ranking of the magnetic orders.", "The moments on uranium are the spins alone, without the orbital moment, which opposes the spin and is usually as large or larger. The real moments on uranium, and their order, may be quite different, or they may vanish.", "Uranium has no stable isotope, so this crystal is radioactive.", "With spin–orbit coupling a gap in r²SCAN+rVV10 is usually too narrow, so it needn't be nearer the real one than the gap without.", "r²SCAN+rVV10 can choose the wrong magnetic order, or give one to a crystal that really has none."], "caution": "Some of these results are doubtful; see the notes after them.", "structure": {"cell": {"a": 7.252, "b": 12.555, "c": 7.659, "beta": 108.38}, "sites": [["K", "2a", 0, 0, 0], ["K", "4g", 0, 0.3346, 0], ["La", "2d", 0, 0.5, 0.5], ["U", "4h", 0, 0.1668, 0.5], ["S", "4i", 0.2297, 0, 0.7103], ["S", "8j", 0.2405, 0.3297, 0.7098]], "relaxed_in": "r²SCAN+rVV10", "before_relaxation": {"source": "a calculated one from the Alexandria database", "space_group": "C2/m", "cell": {"a": 7.157, "b": 12.396, "c": 7.79, "beta": 107.87}, "sites": [["K", "2a", 0, 0, 0], ["K", "4g", 0, 0.3352, 0], ["La", "2d", 0, 0.5, 0.5], ["U", "4h", 0, 0.1668, 0.5], ["S", "4i", 0.2219, 0, 0.7055], ["S", "8j", 0.242, 0.3267, 0.7054]]}}, "values": {"formation_energy_eV_per_atom": -1.917, "energy_above_hull_meV_per_atom": 2, "cohesive_energy_eV_per_atom": 5.04, "band_gap_eV": 0.11, "gap_is_direct": true, "least_direct_gap_eV": 0.11, "density_g_per_cm3": 4.64, "volume_Å3_per_atom": 27.57, "magnetic_order": "ferromagnetic", "kind_of_order_is_decided_in_this_method": false, "net_moment_μB_per_formula_unit": 6.0, "formation_energy_with_spin_orbit_eV_per_atom": -1.901, "band_gap_with_spin_orbit_eV": 0.0, "dimensions_of_bonding": 3, "is_polar": false, "nearest_neighbours_Å": {"U–S": 2.83, "La–S": 2.9, "K–S": 3.17}, "neighbours": {"K1": "6 S (2 at 3.17 and 4 at 3.23 Å) [KS₆ octahedron, angles 81 to 99°]", "K2": "6 S (2 at 3.18, 2 at 3.21 and 2 at 3.23 Å) [KS₆ octahedron, angles 81 to 100°]", "La": "6 S at 2.90 Å [LaS₆ octahedron, angles 85 to 95°]", "U": "6 S (2 at 2.83 and 4 at 2.84 Å) [US₆ octahedron, angles 85 to 94°]", "S1": "2 U at 2.84 Å, 1 La at 2.90 Å and 3 K (1 at 3.17 and 2 at 3.21 Å)", "S2": "2 U at 2.83 and 2.84 Å, 1 La at 2.90 Å and 3 K (1 at 3.18 and 2 at 3.23 Å)"}, "lowest_mixture_of_other_formulas": [{"formula": "KUS2", "space_group": "R-3m", "share_of_atoms": 0.667, "formation_energy_eV_per_atom": -1.777, "structure_is_from": "Alexandria"}, {"formula": "KLaS2", "space_group": "R-3m", "share_of_atoms": 0.333, "formation_energy_eV_per_atom": -2.205, "structure_is_from": "the Materials Project"}], "energy_above_that_mixture_meV_per_atom": 2}, "notes_on_the_results": {"notes": ["Through its 6 S, La shares edges with 6 U. Through its 6 S, U shares edges with 3 La and 3 U. That count leaves out K.", "The magnetic order is undecided, since an order that lay near or below parallel spins in rougher runs has no final run on this structure.", "The band gap is direct, at the zone-boundary point k = (0, 1, 0). Both edges of the gap belong to the majority spin. The valence bands are as high at the zone-boundary point k = (0.5, 0.5, −0.5), to within 0.01 eV. r²SCAN puts the filled 5f levels of uranium too high and the empty ones too low, so the real gap may be much wider than r²SCAN's. Here k is in the reciprocal axes of the conventional cell.", "With spin–orbit coupling it has no gap, as the valence and conduction bands, of both spins together, touch."]}, "run_times": {"relaxation_and_ground_state": ["The learned potential PET-OMat, first guess at the structure, which DFT may not use (12 atoms): 11 s on 4 vCPUs (Intel Xeon).", "r²SCAN+rVV10 single point (12 atoms, 30 k-points, spin-polarised): 7.9 min on 4 vCPUs (Intel Xeon).", "r²SCAN+rVV10 single point, 17 runs (spin-polarised): from 14 s (12 atoms, 96 k-points, light settings) to 24 min (24 atoms, 60 k-points) on 16 vCPUs, summing to 1.8 h.", "r²SCAN+rVV10 relaxation, with its SCF unconverged, 8 runs (spin-polarised): from 2.0 min (12 atoms, 256 k-points) to 23 min (24 atoms, 32 k-points, 2 steps) on 16 vCPUs, summing to 56 min.", "r²SCAN+rVV10 relaxation, 8 runs (spin-polarised): from 9.7 min (24 atoms, 32 k-points, 4 steps) to 28 min (24 atoms, 32 k-points, 6 steps) on 32 vCPUs, summing to 2.5 h.", "r²SCAN+rVV10 relaxation (24 atoms, 140 k-points, spin-polarised, 2 steps): 25 min on 16 vCPUs (Intel Xeon).", "r²SCAN+rVV10 single point, 13 runs: from 12 s (12 atoms, 96 k-points, light settings) to 3.3 min (24 atoms, 72 k-points, spin-polarised) on 16 vCPUs, summing to 17 min.", "r²SCAN+rVV10 single point, with its SCF unconverged (24 atoms, 72 k-points, spin-polarised, light settings): 7.7 min on 16 vCPUs (Intel Xeon).", "r²SCAN+rVV10 single point with band energies, 3 runs (12 atoms, spin-polarised): from 26 s (48 k-points, bands at 12 k-points) to 72 s (5×5×5 k-mesh, bands at 36 k-points) on 16 vCPUs (Intel Xeon), summing to 2.8 min.", "r²SCAN+rVV10+SOC single point with band energies (12 atoms, 48 k-points, bands at 12 k-points): 1.7 min on 16 vCPUs (Intel Xeon).", "Together these used 140 vCPU-hours."]}}